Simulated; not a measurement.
{"formula": "Zr3NiIrAuAl3", "space_group": "P-6", "property": "optical response and colour of a metal", "method": {"name": "r²SCAN", "program": "dft", "known_error": "In our tests on 21 metals, its reflectance near 633 nm missed the measured one by 4 percentage points in the median, but by 19 to 28 in copper, TiN and AuAl₂, and in an earlier test by 38 in VN."}, "notes": ["The spectrum is that of independent particles, without local fields or spin–orbit coupling. The free electrons' damping isn't calculated, but taken as 0.1 eV. The transitions between bands are smeared by 0.1 eV, and their lifetimes, which would smooth peaks and dips, are left out.", "A reflectance is a flat surface's at normal incidence, and the colour is that of its mirror reflection in daylight. They and ε are means over polarisations. The film is free-standing and has that mean ε, and the sunlight is AM1.5G. The sphere is far smaller than the wavelength, and a value for a range is a mean over photon energy.", "The lowest plasmon is taken as the first energy at which ε₁ rises through zero with an ε₂ under 2, or under 5 if that zero is sharp. The strongest peak of energy loss can lie far higher. Over 8 eV ε₁ often grazes zero, so the plasmon can be many eV wide, and another zero could have counted. Its energy hasn't been tested against measurement."], "caution": "Some of these results are doubtful; see the notes after them.", "structure": {"cell": {"a": 7.108, "c": 3.555}, "sites": [["Zr", "3j", 0.0158, 0.405, 0], ["Ni", "1a", 0, 0, 0], ["Ir", "1d", "1/3", "2/3", 0.5], ["Au", "1f", "2/3", "1/3", 0.5], ["Al", "3k", 0.2436, 0.241, 0.5]], "relaxed_in": "r²SCAN", "starting_structure": "a calculated one from the Open Quantum Materials Database"}, "values": {"unscreened_plasma_energy_of_free_electrons_eV": 3.03, "least_unscreened_plasma_energy_over_polarisations_eV": 0.71, "polarisation_of_plasmon_and_onset": "along c", "lowest_plasmon_eV": 16.24, "interband_onset_eV": null, "reflectance_percent": {"450 nm": 48, "550 nm": 57, "633 nm": 57, "650 nm": 58}, "permittivity_at_633_nm": {"ε1": 0.62, "ε2": 25}, "interband_ε2": {"0.5 eV": 21, "0.75 eV": 31, "1 eV": 38, "1.25 eV": 36, "1.5 eV": 31, "2 eV": 24, "3 eV": 15, "5 eV": 9.8}, "colour_CIELAB": {"L*": 80, "a*": -4, "b*": 7, "C*": 8}, "sunlight_absorbed_by_an_opaque_piece_percent": 43, "daylight_through_a_10_nm_film_percent": 19, "width_of_hyperbolic_range_eV": 0.25, "absorption_of_a_small_sphere_in_water_um2_per_um3": {"400 to 700 nm": 13, "700 to 1350 nm": 3.7}, "mean_interband_ε2_from_800_to_2500_nm": 33}, "ground_state": {"method": "r²SCAN", "program": "dft", "energy_above_hull_meV_per_atom": 3, "magnetic_order": "none"}, "notes_on_the_results": {"notes": ["The free electrons' plasma energy is 3.03 eV (0.7 across c and 5.2 along c). The plasmon is given for light polarised along c, where the crystal conducts best. That polarisation's ε₁ first rises through zero at 1.11 eV, but with an ε₂ of 30 that is too damped to count as a plasmon. The lowest zero that is sharp, or has little loss, is the plasmon at 16.24 eV.", "Up to 8 eV, the mean ε₂ of the transitions between bands has a local peak of 41 at 1.1 eV. For light polarised along c, the ε₂ of the transitions between bands is already over 1 at 0.3 eV, the lowest energy that is looked at, so no onset is given. A clear window, in which it stays under 1 just above the plasmon, is looked for only where the plasmon lies under 5 eV.", "At 633 nm, by axis, ε is 1.1 + 28i across c and −0.35 + 20i along c. Depending on the polarisation, it reflects 59% across c and 54% along c, a contrast of 5 points.", "The absorption of a small sphere of it in water has no strong, clear peak between 0.5 and 5 eV, but rises to 53 μm² per μm³ by 5 eV. The sphere's plasmon needs ε₁ near −3.5 and a small ε₂.", "From 0.3 eV, the lowest energy that is looked at, to 0.55 eV the crystal is hyperbolic: ε₁ is negative for one polarisation and positive for another, and in both larger in size than ε₂. The loss matters least at 0.30 eV, where ε is 50 + 4.8i across c and −214 + 99i along c. Its upper end is set by the negative ε₁, and just beyond it ε is −37 + 40i along c.", "Its free electrons move almost only along one direction. Such a metal often opens a gap by a Peierls distortion, which needs a larger cell or less symmetry than the relaxation allows."]}, "run_times": {"this_property": ["r²SCAN single point with independent-particle optics (9 atoms, 432 k-points, 123 bands, k·p interpolation between the k-points): 1.8 min on 4 vCPUs (AMD EPYC)."]}}